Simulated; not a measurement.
{"formula": "Mg3NiPd2", "space_group": "P-3m1", "property": "plasma frequency and Fermi velocity", "method": {"name": "r²SCAN", "program": "The DFT code and BoltzTraP2 26.3.1", "known_error": "In our tests on 28 metals, its plasma frequencies missed the measured ones by 13% in the median and were mostly too high, most of all in the magnets Fe and FeSn, at 1.7 and 2.6 times the measured."}, "notes": ["BoltzTraP2 interpolated the bands from 13742 irreducible k-points. The sums over the Fermi surface are at 300 K, without spin–orbit coupling. The plasma frequency is Drude's, unscreened. All electrons are taken to have one mean free path λ, which isn't calculated. Correlations that make electrons heavier are left out.", "These are the figures of the magnetic order that is given, and can change much with that order."], "caution": "The crystal's structure or ground state is in some doubt; see the notes after the results.", "structure": {"cell": {"a": 4.402, "c": 10.78}, "sites": [["Mg", "2c", 0, 0, 0.2461], ["Mg", "2d", "1/3", "2/3", 0.0822], ["Mg", "2d", "1/3", "2/3", 0.5866], ["Ni", "2d", "1/3", "2/3", 0.8342], ["Pd", "1a", 0, 0, 0], ["Pd", "1b", 0, 0, 0.5], ["Pd", "2d", "1/3", "2/3", 0.3303]], "relaxed_in": "r²SCAN", "starting_structure": "a calculated one from the Alexandria database"}, "values": {"plasma_frequency_eV": 6.46, "rms_fermi_velocity_1e5_m_per_s": 7.11, "resistivity_times_mean_free_path_1e-16_ohm_m2": 9.52, "lowest_plasma_frequency_eV": 6.43, "highest_plasma_frequency_eV": 6.47, "resistivity_times_mean_free_path_along_best_axis_1e-16_ohm_m2": 9.44, "resistivity_times_mean_free_path_along_worst_axis_1e-16_ohm_m2": 9.68, "spin_polarisation_of_current_percent": 32}, "ground_state": {"method": "r²SCAN", "program": "dft", "energy_above_hull_meV_per_atom": 40, "magnetic_order": "ferromagnetic", "kind_of_order_is_decided_in_this_method": false}, "notes_on_the_results": {"notes": ["The plasma frequency is 6.47 eV in the ab plane and 6.43 along c, with a root mean square of 6.46.", "The resistivity times λ is 9.44 × 10⁻¹⁶ Ω m² in the ab plane and 9.68 along c, with a harmonic mean of 9.52.", "The mean plasma frequency is 5.24 eV for the majority spin and 3.77 eV for the minority spin, which add in squares. In these sums the two spins have 0.20 and 0.27 states per eV and atom, with root-mean-square velocities of 8.85 and 5.48 × 10⁵ m/s. With one relaxation time, the current's spin polarisation is 32%, in favour of the majority spin.", "The remaining notes are on the crystal's structure and ground state.", "The magnetic order is undecided, since the lowest states are too close to rank with confidence. DFT often gives a metal weak moments that the real one lacks, so this one's may not be real."]}, "run_times": {"this_property": ["r²SCAN single point with band energies, 54 runs (12 atoms, 576 k-points, spin-polarised): from 18 s (bands at 60 k-points) to 90 s (bands at 528 k-points) on 16 vCPUs, summing to 33 min.", "BoltzTraP2, band interpolation and Boltzmann transport, 5 runs (12 atoms): from 34 s (13 bands, 60 irreducible k-points) to 1.9 min (14 bands, 2,234 irreducible k-points) on 4 vCPUs (Intel Xeon), summing to 4.5 min.", "BoltzTraP2, band interpolation and Boltzmann transport, 2 runs (12 atoms, 14 bands): 2.9 min (6,341 irreducible k-points) and 16 min (13,742 irreducible k-points) on 32 vCPUs (Intel Xeon).", "Together these used 19 vCPU-hours."]}}